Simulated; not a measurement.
{"formula": "In5Bi3", "space_group": "I4/mcm", "property": "phonon-limited electrical resistivity", "method": {"name": "Harmonic phonons and their coupling to the electrons by linear response in PBEsol, with spin–orbit coupling, and then the Boltzmann equation, whose result our own script scales to the converged plasma energy", "program": "dft", "known_error": "In our tests on 16 heavy metals it gave 0.6 to 1.3 times the measured resistivities, and typically 0.85 times."}, "notes": ["The mesh of phonons stands for a supercell 12 Å wide. The electrons' smearing of 0.4 eV, with which the phonons were calculated, can hide a weak charge-density wave. For the sums over the Fermi surface, the phonons and their coupling were interpolated onto a much denser mesh.", "The resistivity that is given without an axis is the inverse of the conductivity's mean over directions, the mean free path is a mean too, and the plasma energy a root mean square.", "In our tests on 19 superconductors, which were without spin–orbit coupling, λ in PBEsol missed the value inferred from experiment by a factor of 1.4 on average.", "It's in PBEsol since we don't run r²SCAN's linear response with spin–orbit coupling."], "caution": "Some of these results are doubtful; see the notes after them.", "values": {"resistivity_300K_microohm_cm": 160, "resistivity_by_axis_300K_microohm_cm": {"a": 140, "c": 240}, "resistivity_rise_300K_percent_per_K": 0.34, "resistivity_77K_microohm_cm": 39, "resistivity_of_8nm_wire_along_best_of_three_axes_300K_microohm_cm": 160, "current_weighted_mean_free_path_300K_nm": 2.0, "drude_lifetime_300K_fs": 3.7, "electronic_thermal_conductivity_by_wiedemann_franz_300K_W_per_m_K": 4.5, "plasma_energy_eV": 2.9, "plasma_energy_by_axis_eV": {"a": 3.1, "c": 2.4}, "root_mean_square_fermi_speed_1e6_m_per_s": 0.44, "states_of_both_spins_at_fermi_level_per_eV_per_atom": 0.46, "electron_phonon_coupling_lambda": 1.1, "transport_electron_phonon_coupling": 1.09, "phonon_energy_below_which_half_of_the_transport_coupling_lies_meV": 4.7, "phonon_energy_below_which_half_of_the_resistivity_at_77K_lies_meV": 4.5}, "structure": {"cell": {"a": 8.425, "c": 12.701}, "sites": [["In", "4c", 0, 0, 0], ["In", "16l", 0.1449, 0.6449, 0.1662], ["Bi", "4a", 0, 0, 0.25], ["Bi", "8h", 0.3455, 0.8455, 0]], "relaxed_in": "r²SCAN+rVV10", "starting_structure": "a calculated one from the Materials Project"}, "ground_state": {"method": "r²SCAN+rVV10", "program": "dft", "energy_above_hull_meV_per_atom": 54, "magnetic_order": "none"}, "notes_on_the_results": {"notes": ["A separate calculation in r²SCAN, without spin–orbit coupling, found an imaginary harmonic phonon, of 1.8i meV. That instability is slight enough to be an error of the meshes or the functional, but it makes these values less sure.", "The values aren't for the structure given, but for the one to which it relaxes again in PBEsol without dispersion forces or spin–orbit coupling, where its volume is 0.9% smaller and its cell's proportions change by 3%.", "In μΩ cm, the resistivity is 1207 times the transport coupling, λ_tr, over the square of the plasma energy in eV, times 0.99 for how fully 300 K excites the phonons, and times 1.01 for the rest: the current favours the states that scatter least, and the bands change within kT of the Fermi level. The rise with temperature and the value at 77 K are by Ziman's formula, which at 77 K lay 10 to 80% above the full Boltzmann equation in our tests.", "The mean free path is so short that a real crystal's resistivity would begin to saturate, below the value given. The wire is a square one along a, the best of three directions at right angles, whose walls scatter every electron diffusely. Wires in other directions may differ: in our two tests on cubic metals, they gave up to 7% more in NiAl, and about twice as much in ReO₃.", "The mean free path isn't scaled to the converged plasma energy, and its convergence with the mesh for the Fermi surface wasn't checked. With an eighth of the points on the mesh for the Fermi surface, the resistivity comes out within 1%, and the wire's differs by 1%. The full mesh's density of states is within 3% of the converged one. The phonons' own mesh wasn't refined. At q = (0.5, 0, 0.5) in the reciprocal axes of the cell that is given, where a distortion would double the primitive cell, the phonons are merely interpolated, so an instability there could be missed."]}, "run_times": {"this_property": ["PBEsol single point, 2 runs (16 atoms): 14 s (3×3×3 k-mesh) and 32 s (200 k-points) on 4 vCPUs (Intel Xeon).", "PBEsol relaxation (16 atoms, 5×5×5 k-mesh, 5 steps): 18 s on 16 vCPUs (Intel Xeon).", "PBEsol+SOC DFPT electron–phonon coupling with its ground state, Boltzmann resistivity and Eliashberg equations (16 atoms, 108 k-points, 4-point q-mesh, 2,048-point fine k- and q-mesh): 1.8 h on 60 vCPUs (Intel Xeon).", "Together these used 108 vCPU-hours."]}}